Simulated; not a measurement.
{"formula": "RbBe2PH2", "space_group": "Cmcm", "property": "effective masses", "method": {"name": "r²SCAN without spin–orbit coupling or phonons, as the bare bands' conductivity masses, averaged over each edge's carriers at 300 K", "program": "The DFT code and BoltzTraP2 26.3.1", "known_error": "In our tests against HSE06 with spin–orbit coupling, r²SCAN's mean masses were 8% off for the electrons of 12 semiconductors and 13% off for the holes of nine, which were mostly too light."}, "notes": ["A carrier's mass is the harmonic mean over directions.", "The distance to the next band is the least at one k-point, among the states within 0.1 eV of the edge.", "Coordinates of k are in the reciprocal axes of the conventional cell.", "The remaining notes are on the crystal's structure and ground state.", "The gap in r²SCAN is typically 20 to 30% too narrow, by our tests."], "values": {"electron_mass_mₑ": 0.57, "electron_masses_by_direction_mₑ": {"along a": 0.39, "along b": 0.71, "along c": 0.78}, "electron_density_of_states_mass_mₑ": 0.61, "effective_density_of_conduction_states_at_300_K_per_cm3": 1.2e+19, "conduction_bottom_at": "zone-boundary point k = (0, 1, 0)", "distance_to_the_next_conduction_band_eV": 1.02, "hole_mass_mₑ": 1.2, "hole_masses_by_direction_mₑ": {"along a": 0.59, "along c": 1.7, "along b": 5.9}, "hole_density_of_states_mass_mₑ": 1.6, "effective_density_of_valence_states_at_300_K_per_cm3": 5.1e+19, "valence_top_at": "Γ", "distance_to_the_next_valence_band_eV": 0.23}, "structure": {"cell": {"a": 7.124, "b": 12.525, "c": 4.364}, "sites": [["Rb", "4c", 0, 0.1759, 0.25], ["Be", "8e", 0.3395, 0, 0], ["P", "4c", 0, 0.6181, 0.25], ["H", "8g", 0.214, 0.9551, 0.25]], "relaxed_in": "r²SCAN", "starting_structure": "a calculated one from the Alexandria database"}, "ground_state": {"method": "r²SCAN", "program": "dft", "energy_above_hull_meV_per_atom": 0, "magnetic_order": "none"}, "run_times": {"this_property": ["r²SCAN single point with band energies (12 atoms, 48 k-points, bands at 60 k-points): 13 s on 4 vCPUs (AMD EPYC).", "r²SCAN single point with band energies, 4 runs (12 atoms, 48 k-points): from 5 s (bands at 158 k-points) to 10 s (bands at 320 k-points) on 16 vCPUs (AMD EPYC), summing to 29 s.", "BoltzTraP2, band interpolation and Boltzmann transport (12 atoms, 3 bands, 382 irreducible k-points): 4 s on 4 vCPUs (Intel Xeon).", "Together these used 8.9 vCPU-minutes."]}}